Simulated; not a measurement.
{"material": "amorphous Ca₂Y₂O₅ on 4H-SiC", "family": "amorphous insulators on GaN and silicon carbide", "design": {"channel": "4H-SiC", "host": "Y", "guest": "Ca", "share": 0.5, "nitrogen": 0}, "what": "one periodic stack of amorphous Ca₂Y₂O₅ and 4H-SiC(0001), with two interfaces", "formula": "Ca22Y22C120H24O67Si120", "method": "Quenched from the melt with the learned potential PET-MAD, and partly relaxed in r²SCAN with the channel's inner planes held. The barriers use this stack's line-up, HSE06 edges for the channel, and dielectric-dependent PBE0 edges for the vibrating glass. The channel is two mirrored halves, whose backs are capped with hydrogen and face each other across a gap.", "check_against_measurements": {"summary": "Barriers for holes were compared with 18 photoemission values from three groups, mostly of simple oxides on GaN. A change of insulator within one group's values was 0.63 eV off, against 1.03 eV for predicting no change, but among the metal oxides alone it was hardly better than predicting no change. Barriers for electrons failed the same check (1.6 eV off, no better than no change), and oxynitrides, the interface's own dipole and the other properties are unchecked.", "properties": {"barrier for holes": {"bar": "missed, with an error in a change of 0.63 eV, where 0.5 was allowed and predicting no change gives 1.03", "least_change_taken_as_resolved": "0.65 eV"}}, "failed": {"barrier for electrons": "an error in a change of 1.63 eV, against a bar of 0.50 and 1.60 for predicting no change"}}, "known_limit": "Against 12 measured cases on GaN and SiC, ten of this method's conduction edges were within about 0.8 eV, as often high as low. MgO's was about 3 eV too low, and that of an oxide of Al and Ti 1.5 eV too high. So a change in the barrier for electrons between insulators was no better than predicting none.", "caveats": ["By our own rule, a cell is partly crystallised if its cations' strongest Bragg peak is over half a perfect crystal's. Glassy ones have 0.15 to 0.4 of it, and some lie between.", "The hybrid's gaps of these glasses can miss those of real films by about 2 eV either way. Silica's is 9.9 eV against a measured 8.9 (Afanas'ev and Stesmans, 2000), and MgO's barriers on GaN are 2.3 eV for holes and 0.1 for electrons, against a measured 1.2 and 2.8 (Supardan and colleagues, 2019)."], "quench_ps": 13.8, "partly_crystallised": false, "strongest_bragg_peak_of_the_cations": 0.292, "barriers_ev": {"electrons": -0.041, "holes": 2.233}, "r2scan_gap_at_one_k_point_ev": 0.643, "largest_force_left_ev_angstrom": 0.057, "structure_from_learned_potential": {"lattice_angstrom": [[9.228, 5.328, 0.0], [-9.228, 5.328, 0.0], [0.0, 0.0, 51.387]], "sites_fractional": [["Si", 0.0068, 0.5003, 0.5333], ["Si", 0.1621, 0.8287, 0.5345], ["Si", 0.0033, 0.0049, 0.534], ["Si", 0.1717, 0.3385, 0.5336], ["Si", 0.3397, 0.6731, 0.5335], ["Si", 0.3363, 0.1667, 0.5339], ["Si", 0.5041, 0.5052, 0.5341], ["Si", 0.6728, 0.8364, 0.5345], ["Si", 0.4987, 0.0001, 0.5344], ["Si", 0.671, 0.3411, 0.5346], ["Si", 0.8363, 0.6722, 0.5331], ["Si", 0.8286, 0.1675, 0.5339], ["C", 0.1704, 0.6678, 0.5211], ["C", 0.3317, 0.998, 0.5219], ["C", 0.171, 0.1707, 0.5217], ["C", 0.3366, 0.5045, 0.5213], ["C", 0.506, 0.8378, 0.5217], ["C", 0.5022, 0.3361, 0.5218], ["C", 0.669, 0.6697, 0.5212], ["C", 0.8354, 0.0033, 0.5216], ["C", 0.6638, 0.1696, 0.5217], ["C", 0.8391, 0.5042, 0.5217], ["C", 0.0017, 0.8377, 0.5211], ["C", 0.0011, 0.3318, 0.5214], ["Si", 0.1673, 0.6669, 0.4845], ["Si", 0.3329, 0.9995, 0.4848], ["Si", 0.1673, 0.1673, 0.4846], ["Si", 0.3338, 0.5008, 0.4845], ["Si", 0.5013, 0.8343, 0.4847], ["Si", 0.5004, 0.3337, 0.4848], ["Si", 0.6669, 0.6673, 0.4845], ["Si", 0.8334, 0.0003, 0.4847], ["Si", 0.6657, 0.1671, 0.4848], ["Si", 0.8343, 0.5006, 0.4847], ["Si", 0.0004, 0.8342, 0.4845], ["Si", 0.0001, 0.3328, 0.4845], ["C", 0.1667, 0.5, 0.4721], ["C", 0.3333, 0.8333, 0.4721], ["C", 0.1667, 1.0, 0.4721], ["C", 0.3333, 0.3333, 0.4721], ["C", 0.5, 0.6667, 0.4721], ["C", 0.5, 0.1667, 0.4721], ["C", 0.6667, 0.5, 0.4721], ["C", 0.8333, 0.8333, 0.4721], ["C", 0.6667, 1.0, 0.4721], ["C", 0.8333, 0.3333, 0.4721], ["C", 0.0, 0.6667, 0.4721], ["C", 0.0, 0.1667, 0.4721], ["Si", 0.1667, 0.5, 0.4353], ["Si", 0.3333, 0.8333, 0.4353], ["Si", 0.1667, 1.0, 0.4353], ["Si", 0.3333, 0.3333, 0.4353], ["Si", 0.5, 0.6667, 0.4353], ["Si", 0.5, 0.1667, 0.4353], ["Si", 0.6667, 0.5, 0.4353], ["Si", 0.8333, 0.8333, 0.4353], ["Si", 0.6667, 1.0, 0.4353], ["Si", 0.8333, 0.3333, 0.4353], ["Si", 0.0, 0.6667, 0.4353], ["Si", 0.0, 0.1667, 0.4353], ["C", 0.1667, 0.6667, 0.423], ["C", 0.3333, 0.0, 0.423], ["C", 0.1667, 0.1667, 0.423], ["C", 0.3333, 0.5, 0.423], ["C", 0.5, 0.8333, 0.423], ["C", 0.5, 0.3333, 0.423], ["C", 0.6667, 0.6667, 0.423], ["C", 0.8333, 0.0, 0.423], ["C", 0.6667, 0.1667, 0.423], ["C", 0.8333, 0.5, 0.423], ["C", 0.0, 0.8333, 0.423], ["C", 0.0, 0.3333, 0.423], ["Si", 0.1667, 0.6667, 0.3863], ["Si", 0.3333, 0.0, 0.3863], ["Si", 0.1667, 0.1667, 0.3863], ["Si", 0.3333, 0.5, 0.3863], ["Si", 0.5, 0.8333, 0.3863], ["Si", 0.5, 0.3333, 0.3863], ["Si", 0.6667, 0.6667, 0.3863], ["Si", 0.8333, 0.0, 0.3863], ["Si", 0.6667, 0.1667, 0.3863], ["Si", 0.8333, 0.5, 0.3863], ["Si", 0.0, 0.8333, 0.3863], ["Si", 0.0, 0.3333, 0.3863], ["C", 1.0, 0.5, 0.3742], ["C", 0.1667, 0.8333, 0.3742], ["C", 0.0, 0.0, 0.3742], ["C", 0.1667, 0.3333, 0.3742], ["C", 0.3333, 0.6667, 0.3742], ["C", 0.3333, 0.1667, 0.3742], ["C", 0.5, 0.5, 0.3742], ["C", 0.6667, 0.8333, 0.3742], ["C", 0.5, 1.0, 0.3742], ["C", 0.6667, 0.3333, 0.3742], ["C", 0.8333, 0.6667, 0.3742], ["C", 0.8333, 0.1667, 0.3742], ["Si", 1.0, 0.5, 0.3373], ["Si", 0.1667, 0.8333, 0.3373], ["Si", 0.0, 0.0, 0.3373], ["Si", 0.1667, 0.3333, 0.3373], ["Si", 0.3333, 0.6667, 0.3373], ["Si", 0.3333, 0.1667, 0.3373], ["Si", 0.5, 0.5, 0.3373], ["Si", 0.6667, 0.8333, 0.3373], ["Si", 0.5, 1.0, 0.3373], ["Si", 0.6667, 0.3333, 0.3373], ["Si", 0.8333, 0.6667, 0.3373], ["Si", 0.8333, 0.1667, 0.3373], ["C", 0.1667, 0.6667, 0.325], ["C", 0.3333, 0.0, 0.325], ["C", 0.1667, 0.1667, 0.325], ["C", 0.3333, 0.5, 0.325], ["C", 0.5, 0.8333, 0.325], ["C", 0.5, 0.3333, 0.325], ["C", 0.6667, 0.6667, 0.325], ["C", 0.8333, 0.0, 0.325], ["C", 0.6667, 0.1667, 0.325], ["C", 0.8333, 0.5, 0.325], ["C", 0.0, 0.8333, 0.325], ["C", 0.0, 0.3333, 0.325], ["H", 0.1667, 0.6667, 0.3042], ["H", 0.3333, 0.0, 0.3042], ["H", 0.1667, 0.1667, 0.3042], ["H", 0.3333, 0.5, 0.3042], ["H", 0.5, 0.8333, 0.3042], ["H", 0.5, 0.3333, 0.3042], ["H", 0.6667, 0.6667, 0.3042], ["H", 0.8333, 0.0, 0.3042], ["H", 0.6667, 0.1667, 0.3042], ["H", 0.8333, 0.5, 0.3042], ["H", 0.0, 0.8333, 0.3042], ["H", 0.0, 0.3333, 0.3042], ["Si", 0.9985, 0.5009, 0.9991], ["Si", 0.1625, 0.8291, 0.0009], ["Si", 0.0001, 0.0007, 0.9984], ["Si", 0.1591, 0.3297, 0.9987], ["Si", 0.3269, 0.6632, 0.9997], ["Si", 0.3315, 0.1704, 0.9996], ["Si", 0.4965, 0.5023, 0.0003], ["Si", 0.6672, 0.8358, 0.9984], ["Si", 0.4973, 0.0006, 0.0064], ["Si", 0.6667, 0.3387, 0.9991], ["Si", 0.8331, 0.6691, 0.9993], ["Si", 0.8312, 0.1674, 0.9989], ["C", 0.1642, 0.6649, 0.0128], ["C", 0.3304, 0.0008, 0.0124], ["C", 0.164, 0.1659, 0.012], ["C", 0.3281, 0.4984, 0.0121], ["C", 0.4983, 0.8324, 0.0116], ["C", 0.4994, 0.3353, 0.012], ["C", 0.6653, 0.6699, 0.0119], ["C", 0.8327, 0.0013, 0.011], ["C", 0.6655, 0.169, 0.0117], ["C", 0.8326, 0.5017, 0.012], ["C", 0.9989, 0.8352, 0.0122], ["C", 0.9947, 0.3325, 0.0119], ["Si", 0.1656, 0.6654, 0.0491], ["Si", 0.3323, 0.0003, 0.0497], ["Si", 0.1659, 0.1666, 0.0486], ["Si", 0.3317, 0.4991, 0.0487], ["Si", 0.4999, 0.8323, 0.0494], ["Si", 0.5, 0.3342, 0.0488], ["Si", 0.6669, 0.6676, 0.0486], ["Si", 0.834, 0.0003, 0.0484], ["Si", 0.6675, 0.168, 0.0494], ["Si", 0.8333, 0.5006, 0.0486], ["Si", 0.9994, 0.8337, 0.0488], ["Si", 0.9993, 0.3331, 0.0486], ["C", 0.1667, 0.5, 0.0611], ["C", 0.3333, 0.8333, 0.0611], ["C", 0.1667, 1.0, 0.0611], ["C", 0.3333, 0.3333, 0.0611], ["C", 0.5, 0.6667, 0.0611], ["C", 0.5, 0.1667, 0.0611], ["C", 0.6667, 0.5, 0.0611], ["C", 0.8333, 0.8333, 0.0611], ["C", 0.6667, 1.0, 0.0611], ["C", 0.8333, 0.3333, 0.0611], ["C", 0.0, 0.6667, 0.0611], ["C", 0.0, 0.1667, 0.0611], ["Si", 0.1667, 0.5, 0.098], ["Si", 0.3333, 0.8333, 0.098], ["Si", 0.1667, 1.0, 0.098], ["Si", 0.3333, 0.3333, 0.098], ["Si", 0.5, 0.6667, 0.098], ["Si", 0.5, 0.1667, 0.098], ["Si", 0.6667, 0.5, 0.098], ["Si", 0.8333, 0.8333, 0.098], ["Si", 0.6667, 1.0, 0.098], ["Si", 0.8333, 0.3333, 0.098], ["Si", 0.0, 0.6667, 0.098], ["Si", 0.0, 0.1667, 0.098], ["C", 0.1667, 0.6667, 0.1103], ["C", 0.3333, 0.0, 0.1103], ["C", 0.1667, 0.1667, 0.1103], ["C", 0.3333, 0.5, 0.1103], ["C", 0.5, 0.8333, 0.1103], ["C", 0.5, 0.3333, 0.1103], ["C", 0.6667, 0.6667, 0.1103], ["C", 0.8333, 0.0, 0.1103], ["C", 0.6667, 0.1667, 0.1103], ["C", 0.8333, 0.5, 0.1103], ["C", 0.0, 0.8333, 0.1103], ["C", 0.0, 0.3333, 0.1103], ["Si", 0.1667, 0.6667, 0.147], ["Si", 0.3333, 0.0, 0.147], ["Si", 0.1667, 0.1667, 0.147], ["Si", 0.3333, 0.5, 0.147], ["Si", 0.5, 0.8333, 0.147], ["Si", 0.5, 0.3333, 0.147], ["Si", 0.6667, 0.6667, 0.147], ["Si", 0.8333, 0.0, 0.147], ["Si", 0.6667, 0.1667, 0.147], ["Si", 0.8333, 0.5, 0.147], ["Si", 0.0, 0.8333, 0.147], ["Si", 0.0, 0.3333, 0.147], ["C", 1.0, 0.5, 0.1591], ["C", 0.1667, 0.8333, 0.1591], ["C", 0.0, 0.0, 0.1591], ["C", 0.1667, 0.3333, 0.1591], ["C", 0.3333, 0.6667, 0.1591], ["C", 0.3333, 0.1667, 0.1591], ["C", 0.5, 0.5, 0.1591], ["C", 0.6667, 0.8333, 0.1591], ["C", 0.5, 1.0, 0.1591], ["C", 0.6667, 0.3333, 0.1591], ["C", 0.8333, 0.6667, 0.1591], ["C", 0.8333, 0.1667, 0.1591], ["Si", 1.0, 0.5, 0.196], ["Si", 0.1667, 0.8333, 0.196], ["Si", 0.0, 0.0, 0.196], ["Si", 0.1667, 0.3333, 0.196], ["Si", 0.3333, 0.6667, 0.196], ["Si", 0.3333, 0.1667, 0.196], ["Si", 0.5, 0.5, 0.196], ["Si", 0.6667, 0.8333, 0.196], ["Si", 0.5, 1.0, 0.196], ["Si", 0.6667, 0.3333, 0.196], ["Si", 0.8333, 0.6667, 0.196], ["Si", 0.8333, 0.1667, 0.196], ["C", 0.1667, 0.6667, 0.2083], ["C", 0.3333, 0.0, 0.2083], ["C", 0.1667, 0.1667, 0.2083], ["C", 0.3333, 0.5, 0.2083], ["C", 0.5, 0.8333, 0.2083], ["C", 0.5, 0.3333, 0.2083], ["C", 0.6667, 0.6667, 0.2083], ["C", 0.8333, 0.0, 0.2083], ["C", 0.6667, 0.1667, 0.2083], ["C", 0.8333, 0.5, 0.2083], ["C", 0.0, 0.8333, 0.2083], ["C", 0.0, 0.3333, 0.2083], ["H", 0.1667, 0.6667, 0.2291], ["H", 0.3333, 0.0, 0.2291], ["H", 0.1667, 0.1667, 0.2291], ["H", 0.3333, 0.5, 0.2291], ["H", 0.5, 0.8333, 0.2291], ["H", 0.5, 0.3333, 0.2291], ["H", 0.6667, 0.6667, 0.2291], ["H", 0.8333, 0.0, 0.2291], ["H", 0.6667, 0.1667, 0.2291], ["H", 0.8333, 0.5, 0.2291], ["H", 0.0, 0.8333, 0.2291], ["H", 0.0, 0.3333, 0.2291], ["O", 0.5874, 0.5493, 0.6677], ["O", 0.3047, 0.629, 0.8529], ["Ca", 0.1326, 0.9721, 0.6997], ["Ca", 0.9819, 0.1842, 0.5892], ["O", 0.1979, 0.5095, 0.7352], ["Ca", 0.3732, 0.1252, 0.654], ["O", 0.1436, 0.3195, 0.9678], ["Y", 0.672, 0.4422, 0.643], ["O", 0.9126, 0.8889, 0.8275], ["O", 0.8803, 0.1976, 0.9112], ["Y", 0.1989, 0.5415, 0.5943], ["Y", 0.9976, 0.4315, 0.6486], ["O", 0.1435, 0.3431, 0.6209], ["O", 0.6843, 0.3598, 0.5665], ["O", 0.3871, 0.9836, 0.9333], ["O", 0.0029, 0.5047, 0.9675], ["O", 0.8116, 0.167, 0.5653], ["O", 0.5832, 0.8723, 0.6747], ["O", 0.6827, 0.8374, 0.5669], ["Ca", 0.3123, 0.4591, 0.9414], ["O", 0.2028, 0.5369, 0.673], ["O", 0.0082, 0.5108, 0.9078], ["O", 0.6055, 0.2354, 0.8701], ["O", 0.5932, 0.889, 0.8542], ["O", 0.2094, 0.1973, 0.6771], ["Ca", 0.6847, 0.0946, 0.657], ["O", 0.9974, 0.6579, 0.7857], ["Ca", 0.7625, 0.3548, 0.8388], ["Ca", 0.6913, 0.7109, 0.8313], ["Y", 0.898, 0.6294, 0.8935], ["O", 0.9987, 0.9989, 0.9661], ["O", 0.3289, 0.1627, 0.9683], ["O", 0.8632, 0.2294, 0.8519], ["Ca", 0.7313, 0.4624, 0.7023], ["O", 0.7259, 0.6651, 0.72], ["O", 0.1012, 0.9717, 0.6218], ["O", 0.4954, 0.6385, 0.8054], ["Ca", 0.2774, 0.969, 0.5927], ["Ca", 0.3664, 0.7809, 0.6546], ["Y", 0.8608, 0.3571, 0.9377], ["O", 0.4809, 0.9866, 0.6223], ["Y", 0.7016, 0.7604, 0.6846], ["Y", 0.0212, 0.7662, 0.6464], ["O", 0.0881, 0.6246, 0.6198], ["Ca", 0.4993, 0.2233, 0.9379], ["Ca", 0.2197, 0.8557, 0.7744], ["O", 0.222, 0.8746, 0.6714], ["O", 0.7231, 0.4283, 0.917], ["Ca", 0.0561, 0.3722, 0.879], ["Y", 0.6915, 0.089, 0.8789], ["Ca", 0.0274, 0.483, 0.7653], ["Y", 0.1734, 0.9753, 0.9425], ["Y", 0.364, 0.5889, 0.7684], ["Y", 0.4057, 0.804, 0.8225], ["Y", 0.8414, 0.0236, 0.939], ["Ca", 0.6493, 0.1805, 0.5919], ["Ca", 0.8956, 0.6919, 0.7486], ["O", 0.1443, 0.8088, 0.5657], ["Y", 0.5249, 0.8396, 0.5936], ["O", 0.6637, 0.8491, 0.9664], ["Ca", 0.1547, 0.6733, 0.9364], ["O", 0.5092, 0.5337, 0.8572], ["O", 0.371, 0.7791, 0.7786], ["O", 0.8019, 0.3551, 0.6203], ["Y", 0.8651, 0.8474, 0.5941], ["O", 0.8365, 0.6797, 0.5648], ["O", 0.4899, 0.9912, 0.5666], ["O", 0.0042, 0.0132, 0.5659], ["O", 0.1212, 0.8389, 0.7334], ["Y", 0.3603, 0.3396, 0.5891], ["O", 0.1901, 0.4444, 0.7937], ["Ca", 0.9793, 0.1154, 0.8328], ["O", 0.9057, 0.5538, 0.6694], ["O", 0.6728, 0.3392, 0.9675], ["O", 0.6476, 0.9198, 0.9118], ["O", 0.1816, 0.3485, 0.5661], ["O", 0.8312, 0.6728, 0.9681], ["O", 0.436, 0.3727, 0.9181], ["O", 0.3603, 0.6612, 0.9165], ["O", 0.8164, 0.1638, 0.9668], ["O", 0.6029, 0.2563, 0.67], ["O", 0.3985, 0.6535, 0.6193], ["O", 0.6907, 0.6525, 0.9005], ["Y", 0.5013, 0.7052, 0.8825], ["O", 0.3526, 0.6854, 0.5656], ["Ca", 0.1172, 0.6465, 0.7079], ["Y", 0.6641, 0.5672, 0.9404], ["O", 0.0545, 0.8088, 0.9151], ["O", 0.1637, 0.825, 0.9697], ["O", 0.8397, 0.5756, 0.8524], ["O", 0.9065, 0.5054, 0.731], ["O", 0.3385, 0.1637, 0.5663], ["Y", 0.5589, 0.4091, 0.8834], ["Ca", 0.1354, 0.3485, 0.6995], ["Ca", 0.0253, 0.7602, 0.8252], ["O", 0.9354, 0.2262, 0.6695], ["O", 0.4942, 0.5057, 0.9689], ["O", 0.9362, 0.8904, 0.672], ["O", 0.8282, 0.0032, 0.6184], ["O", 0.2627, 0.8832, 0.8188], ["Ca", 0.3605, 0.4651, 0.6493], ["O", 0.4471, 0.3228, 0.6262], ["Y", 0.018, 0.095, 0.6484], ["O", 0.0205, 0.4949, 0.5653], ["Y", 0.3127, 0.4618, 0.8308], ["Y", 0.8799, 0.5384, 0.5894], ["Y", 0.4808, 0.849, 0.9413], ["O", 0.1635, 0.2804, 0.8541], ["O", 0.5032, 0.5077, 0.5657], ["O", 0.826, 0.6583, 0.6195], ["O", 0.3285, 0.6693, 0.9682]]}, "structure_after_r2scan": {"lattice_angstrom": [[9.228, 5.328, 0.0], [-9.228, 5.328, 0.0], [0.0, 0.0, 51.387]], "sites_fractional": [["Si", 0.0064, 0.4988, 0.5328], ["Si", 0.1619, 0.8274, 0.5342], ["Si", 0.0024, 0.0018, 0.5337], ["Si", 0.1708, 0.3356, 0.5333], ["Si", 0.338, 0.6703, 0.533], ["Si", 0.3355, 0.1646, 0.5335], ["Si", 0.5031, 0.5029, 0.5337], ["Si", 0.6726, 0.8341, 0.5342], ["Si", 0.4981, 0.9974, 0.5341], ["Si", 0.6696, 0.3376, 0.5342], ["Si", 0.8356, 0.6691, 0.5328], ["Si", 0.8293, 0.166, 0.5336], ["C", 0.1698, 0.6665, 0.5209], ["C", 0.3317, 0.9966, 0.5218], ["C", 0.1699, 0.168, 0.5217], ["C", 0.3358, 0.5022, 0.5212], ["C", 0.5052, 0.8352, 0.5216], ["C", 0.5016, 0.3343, 0.5217], ["C", 0.6685, 0.6674, 0.5211], ["C", 0.8352, 0.0015, 0.5215], ["C", 0.6639, 0.1673, 0.5217], ["C", 0.8381, 0.5016, 0.5216], ["C", 0.0009, 0.8351, 0.521], ["C", 0.0009, 0.3304, 0.5213], ["Si", 0.1672, 0.6667, 0.4844], ["Si", 0.3329, 0.9992, 0.4848], ["Si", 0.1671, 0.1668, 0.4846], ["Si", 0.3336, 0.5003, 0.4845], ["Si", 0.5013, 0.8338, 0.4846], ["Si", 0.5003, 0.3333, 0.4847], ["Si", 0.6668, 0.6669, 0.4845], ["Si", 0.8334, 1.0, 0.4847], ["Si", 0.6656, 0.1666, 0.4847], ["Si", 0.8341, 0.5001, 0.4846], ["Si", 0.0002, 0.8338, 0.4845], ["Si", 0.0001, 0.3325, 0.4844], ["C", 0.1667, 0.5, 0.4721], ["C", 0.3333, 0.8333, 0.4721], ["C", 0.1667, 1.0, 0.4721], ["C", 0.3333, 0.3333, 0.4721], ["C", 0.5, 0.6667, 0.4721], ["C", 0.5, 0.1667, 0.4721], ["C", 0.6667, 0.5, 0.4721], ["C", 0.8333, 0.8333, 0.4721], ["C", 0.6667, 1.0, 0.4721], ["C", 0.8333, 0.3333, 0.4721], ["C", 0.0, 0.6667, 0.4721], ["C", 0.0, 0.1667, 0.4721], ["Si", 0.1667, 0.5, 0.4353], ["Si", 0.3333, 0.8333, 0.4353], ["Si", 0.1667, 1.0, 0.4353], ["Si", 0.3333, 0.3333, 0.4353], ["Si", 0.5, 0.6667, 0.4353], ["Si", 0.5, 0.1667, 0.4353], ["Si", 0.6667, 0.5, 0.4353], ["Si", 0.8333, 0.8333, 0.4353], ["Si", 0.6667, 1.0, 0.4353], ["Si", 0.8333, 0.3333, 0.4353], ["Si", 0.0, 0.6667, 0.4353], ["Si", 0.0, 0.1667, 0.4353], ["C", 0.1667, 0.6667, 0.423], ["C", 0.3333, 0.0, 0.423], ["C", 0.1667, 0.1667, 0.423], ["C", 0.3333, 0.5, 0.423], ["C", 0.5, 0.8333, 0.423], ["C", 0.5, 0.3333, 0.423], ["C", 0.6667, 0.6667, 0.423], ["C", 0.8333, 0.0, 0.423], ["C", 0.6667, 0.1667, 0.423], ["C", 0.8333, 0.5, 0.423], ["C", 0.0, 0.8333, 0.423], ["C", 0.0, 0.3333, 0.423], ["Si", 0.1667, 0.6667, 0.3863], ["Si", 0.3333, 0.0, 0.3863], ["Si", 0.1667, 0.1667, 0.3863], ["Si", 0.3333, 0.5, 0.3863], ["Si", 0.5, 0.8333, 0.3863], ["Si", 0.5, 0.3333, 0.3863], ["Si", 0.6667, 0.6667, 0.3863], ["Si", 0.8333, 0.0, 0.3863], ["Si", 0.6667, 0.1667, 0.3863], ["Si", 0.8333, 0.5, 0.3863], ["Si", 0.0, 0.8333, 0.3863], ["Si", 0.0, 0.3333, 0.3863], ["C", 1.0, 0.5, 0.3742], ["C", 0.1667, 0.8333, 0.3742], ["C", 0.0, 0.0, 0.3742], ["C", 0.1667, 0.3333, 0.3742], ["C", 0.3333, 0.6667, 0.3742], ["C", 0.3333, 0.1667, 0.3742], ["C", 0.5, 0.5, 0.3742], ["C", 0.6667, 0.8333, 0.3742], ["C", 0.5, 1.0, 0.3742], ["C", 0.6667, 0.3333, 0.3742], ["C", 0.8333, 0.6667, 0.3742], ["C", 0.8333, 0.1667, 0.3742], ["Si", 1.0, 0.5, 0.3373], ["Si", 0.1667, 0.8333, 0.3373], ["Si", 0.0, 0.0, 0.3373], ["Si", 0.1667, 0.3333, 0.3373], ["Si", 0.3333, 0.6667, 0.3373], ["Si", 0.3333, 0.1667, 0.3373], ["Si", 0.5, 0.5, 0.3373], ["Si", 0.6667, 0.8333, 0.3373], ["Si", 0.5, 1.0, 0.3373], ["Si", 0.6667, 0.3333, 0.3373], ["Si", 0.8333, 0.6667, 0.3373], ["Si", 0.8333, 0.1667, 0.3373], ["C", 0.1667, 0.6667, 0.325], ["C", 0.3333, 0.0, 0.325], ["C", 0.1667, 0.1667, 0.325], ["C", 0.3333, 0.5, 0.325], ["C", 0.5, 0.8333, 0.325], ["C", 0.5, 0.3333, 0.325], ["C", 0.6667, 0.6667, 0.325], ["C", 0.8333, 0.0, 0.325], ["C", 0.6667, 0.1667, 0.325], ["C", 0.8333, 0.5, 0.325], ["C", 0.0, 0.8333, 0.325], ["C", 0.0, 0.3333, 0.325], ["H", 0.1667, 0.6667, 0.3042], ["H", 0.3333, 0.0, 0.3042], ["H", 0.1667, 0.1667, 0.3042], ["H", 0.3333, 0.5, 0.3042], ["H", 0.5, 0.8333, 0.3042], ["H", 0.5, 0.3333, 0.3042], ["H", 0.6667, 0.6667, 0.3042], ["H", 0.8333, 0.0, 0.3042], ["H", 0.6667, 0.1667, 0.3042], ["H", 0.8333, 0.5, 0.3042], ["H", 0.0, 0.8333, 0.3042], ["H", 0.0, 0.3333, 0.3042], ["Si", 0.998, 0.4994, 0.9992], ["Si", 0.1615, 0.8266, 0.0011], ["Si", 0.0018, 0.9989, 0.9985], ["Si", 0.159, 0.3285, 0.9981], ["Si", 0.3265, 0.6611, 0.9994], ["Si", 0.3327, 0.1678, 0.9992], ["Si", 0.497, 0.5006, 0.9999], ["Si", 0.6672, 0.834, 0.9987], ["Si", 0.4967, 0.9988, 0.007], ["Si", 0.6672, 0.3379, 0.9992], ["Si", 0.833, 0.6681, 0.9992], ["Si", 0.8312, 0.1646, 0.9988], ["C", 0.1642, 0.6632, 0.0127], ["C", 0.3298, 0.9985, 0.0125], ["C", 0.1655, 0.1654, 0.0114], ["C", 0.3286, 0.4968, 0.0116], ["C", 0.4981, 0.831, 0.0115], ["C", 0.4993, 0.3336, 0.0117], ["C", 0.665, 0.668, 0.0117], ["C", 0.8337, 0.9998, 0.011], ["C", 0.6655, 0.1674, 0.0114], ["C", 0.8328, 0.501, 0.0119], ["C", 0.9986, 0.8334, 0.0122], ["C", 0.9949, 0.331, 0.0116], ["Si", 0.1654, 0.6648, 0.049], ["Si", 0.3321, 0.9998, 0.0498], ["Si", 0.1664, 0.1668, 0.0483], ["Si", 0.3315, 0.4986, 0.0484], ["Si", 0.4996, 0.832, 0.0495], ["Si", 0.4999, 0.334, 0.0486], ["Si", 0.6668, 0.6672, 0.0485], ["Si", 0.8345, 1.0, 0.0483], ["Si", 0.6674, 0.1678, 0.0495], ["Si", 0.8332, 0.5006, 0.0486], ["Si", 0.9991, 0.8331, 0.0488], ["Si", 0.9994, 0.3327, 0.0484], ["C", 0.1667, 0.5, 0.0611], ["C", 0.3333, 0.8333, 0.0611], ["C", 0.1667, 1.0, 0.0611], ["C", 0.3333, 0.3333, 0.0611], ["C", 0.5, 0.6667, 0.0611], ["C", 0.5, 0.1667, 0.0611], ["C", 0.6667, 0.5, 0.0611], ["C", 0.8333, 0.8333, 0.0611], ["C", 0.6667, 1.0, 0.0611], ["C", 0.8333, 0.3333, 0.0611], ["C", 0.0, 0.6667, 0.0611], ["C", 0.0, 0.1667, 0.0611], ["Si", 0.1667, 0.5, 0.098], ["Si", 0.3333, 0.8333, 0.098], ["Si", 0.1667, 1.0, 0.098], ["Si", 0.3333, 0.3333, 0.098], ["Si", 0.5, 0.6667, 0.098], ["Si", 0.5, 0.1667, 0.098], ["Si", 0.6667, 0.5, 0.098], ["Si", 0.8333, 0.8333, 0.098], ["Si", 0.6667, 1.0, 0.098], ["Si", 0.8333, 0.3333, 0.098], ["Si", 0.0, 0.6667, 0.098], ["Si", 0.0, 0.1667, 0.098], ["C", 0.1667, 0.6667, 0.1103], ["C", 0.3333, 0.0, 0.1103], ["C", 0.1667, 0.1667, 0.1103], ["C", 0.3333, 0.5, 0.1103], ["C", 0.5, 0.8333, 0.1103], ["C", 0.5, 0.3333, 0.1103], ["C", 0.6667, 0.6667, 0.1103], ["C", 0.8333, 0.0, 0.1103], ["C", 0.6667, 0.1667, 0.1103], ["C", 0.8333, 0.5, 0.1103], ["C", 0.0, 0.8333, 0.1103], ["C", 0.0, 0.3333, 0.1103], ["Si", 0.1667, 0.6667, 0.147], ["Si", 0.3333, 0.0, 0.147], ["Si", 0.1667, 0.1667, 0.147], ["Si", 0.3333, 0.5, 0.147], ["Si", 0.5, 0.8333, 0.147], ["Si", 0.5, 0.3333, 0.147], ["Si", 0.6667, 0.6667, 0.147], ["Si", 0.8333, 0.0, 0.147], ["Si", 0.6667, 0.1667, 0.147], ["Si", 0.8333, 0.5, 0.147], ["Si", 0.0, 0.8333, 0.147], ["Si", 0.0, 0.3333, 0.147], ["C", 1.0, 0.5, 0.1591], ["C", 0.1667, 0.8333, 0.1591], ["C", 0.0, 0.0, 0.1591], ["C", 0.1667, 0.3333, 0.1591], ["C", 0.3333, 0.6667, 0.1591], ["C", 0.3333, 0.1667, 0.1591], ["C", 0.5, 0.5, 0.1591], ["C", 0.6667, 0.8333, 0.1591], ["C", 0.5, 1.0, 0.1591], ["C", 0.6667, 0.3333, 0.1591], ["C", 0.8333, 0.6667, 0.1591], ["C", 0.8333, 0.1667, 0.1591], ["Si", 1.0, 0.5, 0.196], ["Si", 0.1667, 0.8333, 0.196], ["Si", 0.0, 0.0, 0.196], ["Si", 0.1667, 0.3333, 0.196], ["Si", 0.3333, 0.6667, 0.196], ["Si", 0.3333, 0.1667, 0.196], ["Si", 0.5, 0.5, 0.196], ["Si", 0.6667, 0.8333, 0.196], ["Si", 0.5, 1.0, 0.196], ["Si", 0.6667, 0.3333, 0.196], ["Si", 0.8333, 0.6667, 0.196], ["Si", 0.8333, 0.1667, 0.196], ["C", 0.1667, 0.6667, 0.2083], ["C", 0.3333, 0.0, 0.2083], ["C", 0.1667, 0.1667, 0.2083], ["C", 0.3333, 0.5, 0.2083], ["C", 0.5, 0.8333, 0.2083], ["C", 0.5, 0.3333, 0.2083], ["C", 0.6667, 0.6667, 0.2083], ["C", 0.8333, 0.0, 0.2083], ["C", 0.6667, 0.1667, 0.2083], ["C", 0.8333, 0.5, 0.2083], ["C", 0.0, 0.8333, 0.2083], ["C", 0.0, 0.3333, 0.2083], ["H", 0.1667, 0.6667, 0.2291], ["H", 0.3333, 0.0, 0.2291], ["H", 0.1667, 0.1667, 0.2291], ["H", 0.3333, 0.5, 0.2291], ["H", 0.5, 0.8333, 0.2291], ["H", 0.5, 0.3333, 0.2291], ["H", 0.6667, 0.6667, 0.2291], ["H", 0.8333, 0.0, 0.2291], ["H", 0.6667, 0.1667, 0.2291], ["H", 0.8333, 0.5, 0.2291], ["H", 0.0, 0.8333, 0.2291], ["H", 0.0, 0.3333, 0.2291], ["O", 0.586, 0.5333, 0.6672], ["O", 0.327, 0.6147, 0.8516], ["Ca", 0.1305, 0.9486, 0.6994], ["Ca", 0.9813, 0.1749, 0.5891], ["O", 0.2098, 0.492, 0.7351], ["Ca", 0.3766, 0.1112, 0.6545], ["O", 0.1422, 0.3178, 0.967], ["Y", 0.6723, 0.4267, 0.6429], ["O", 0.9301, 0.874, 0.8248], ["O", 0.8937, 0.1822, 0.911], ["Y", 0.1958, 0.5319, 0.5934], ["Y", 0.9985, 0.4143, 0.6479], ["O", 0.1424, 0.333, 0.6208], ["O", 0.6808, 0.352, 0.5663], ["O", 0.3851, 0.9529, 0.9336], ["O", 0.0012, 0.5022, 0.9675], ["O", 0.8155, 0.1661, 0.5652], ["O", 0.5859, 0.8516, 0.6742], ["O", 0.6832, 0.8343, 0.5666], ["Ca", 0.3174, 0.4314, 0.9403], ["O", 0.2035, 0.5189, 0.6729], ["O", 0.0237, 0.5005, 0.9083], ["O", 0.6241, 0.2188, 0.868], ["O", 0.6179, 0.8694, 0.8526], ["O", 0.2072, 0.1747, 0.6775], ["Ca", 0.6868, 0.0739, 0.656], ["O", 0.0108, 0.6317, 0.7854], ["Ca", 0.7893, 0.3459, 0.8387], ["Ca", 0.7065, 0.7027, 0.8307], ["Y", 0.9057, 0.612, 0.894], ["O", 0.0042, 0.9952, 0.9659], ["O", 0.3342, 0.1543, 0.9678], ["O", 0.883, 0.2132, 0.8517], ["Ca", 0.7383, 0.4381, 0.702], ["O", 0.7319, 0.6391, 0.7201], ["O", 0.0937, 0.9534, 0.6214], ["O", 0.5114, 0.6183, 0.8045], ["Ca", 0.2787, 0.9669, 0.592], ["Ca", 0.3685, 0.7661, 0.654], ["Y", 0.877, 0.3454, 0.9377], ["O", 0.4817, 0.973, 0.6224], ["Y", 0.7017, 0.7392, 0.6852], ["Y", 0.0203, 0.7486, 0.6457], ["O", 0.0856, 0.6108, 0.6198], ["Ca", 0.5074, 0.1922, 0.9388], ["Ca", 0.2313, 0.829, 0.7734], ["O", 0.2227, 0.8579, 0.6708], ["O", 0.7302, 0.3986, 0.916], ["Ca", 0.0724, 0.3578, 0.88], ["Y", 0.7084, 0.0721, 0.878], ["Ca", 0.038, 0.4562, 0.7652], ["Y", 0.1741, 0.9679, 0.9423], ["Y", 0.3786, 0.5681, 0.7676], ["Y", 0.4242, 0.7857, 0.8215], ["Y", 0.8427, 0.0095, 0.9401], ["Ca", 0.6498, 0.1716, 0.5911], ["Ca", 0.9021, 0.6643, 0.7487], ["O", 0.1454, 0.8089, 0.5654], ["Y", 0.5203, 0.8278, 0.5927], ["O", 0.6642, 0.8469, 0.9666], ["Ca", 0.16, 0.6691, 0.9379], ["O", 0.5287, 0.5122, 0.8562], ["O", 0.3888, 0.7597, 0.7776], ["O", 0.8029, 0.3422, 0.6199], ["Y", 0.8652, 0.8383, 0.5937], ["O", 0.8365, 0.6729, 0.5647], ["O", 0.4891, 0.9861, 0.5664], ["O", 0.0022, 0.0064, 0.5658], ["O", 0.126, 0.8142, 0.7331], ["Y", 0.3622, 0.3366, 0.5888], ["O", 0.2074, 0.4214, 0.7929], ["Ca", 0.9989, 0.0985, 0.8341], ["O", 0.9056, 0.5363, 0.669], ["O", 0.6746, 0.3406, 0.9672], ["O", 0.6567, 0.9019, 0.9104], ["O", 0.1805, 0.3429, 0.5659], ["O", 0.8308, 0.6711, 0.9678], ["O", 0.4348, 0.331, 0.9182], ["O", 0.3748, 0.6317, 0.9151], ["O", 0.8153, 0.1564, 0.9665], ["O", 0.6063, 0.2405, 0.6698], ["O", 0.3963, 0.6384, 0.6185], ["O", 0.6915, 0.6187, 0.9012], ["Y", 0.5209, 0.6843, 0.8821], ["O", 0.3484, 0.6801, 0.5653], ["Ca", 0.124, 0.6253, 0.7075], ["Y", 0.6687, 0.5332, 0.9418], ["O", 0.0578, 0.7982, 0.9151], ["O", 0.1603, 0.8207, 0.9698], ["O", 0.8706, 0.5657, 0.8527], ["O", 0.9145, 0.4788, 0.7309], ["O", 0.3374, 0.1615, 0.5659], ["Y", 0.5632, 0.3784, 0.8838], ["Ca", 0.137, 0.3272, 0.6988], ["Ca", 0.043, 0.745, 0.8248], ["O", 0.9367, 0.2097, 0.6693], ["O", 0.498, 0.5032, 0.9681], ["O", 0.9343, 0.8708, 0.6722], ["O", 0.8304, 0.996, 0.6189], ["O", 0.2808, 0.8648, 0.817], ["Ca", 0.361, 0.4537, 0.6486], ["O", 0.4474, 0.3067, 0.6257], ["Y", 0.0159, 0.0752, 0.6485], ["O", 0.0204, 0.4936, 0.5648], ["Y", 0.3313, 0.4443, 0.8305], ["Y", 0.8739, 0.5262, 0.5888], ["Y", 0.4843, 0.8206, 0.9396], ["O", 0.1826, 0.2684, 0.8549], ["O", 0.5016, 0.5046, 0.5654], ["O", 0.8225, 0.6443, 0.6195], ["O", 0.3279, 0.6638, 0.9679]]}, "definitions": "The barrier for holes is the channel's valence edge less the insulator's, and that for electrons is the insulator's conduction edge less the channel's. By our own rule, the glass's valence edge passes over one filled level for every 20 anions, which in oxides usually puts it 0.2 to 0.7 eV under the highest, and with nitrogen can put it further. Its conduction edge passes over up to as many empty levels that are spread over fewer than ten atoms.", "run_times": ["r²SCAN and HSE06 on the channel's crystal (8 atoms): 8 s on 16 vCPUs (Intel Xeon).", "melt, quench and vibrations of the glass with PET-MAD, 6 runs (108 atoms): 1,524 to 2,472 s each on 4 vCPUs (AMD EPYC).", "r²SCAN relaxation of the glass in the DFT code, 6 runs (108 atoms): 68 to 1,044 s each on 16 vCPUs (AMD EPYC, Intel Xeon).", "levels of the glass in the DFT code, once with HSE06 and twice with dielectric-dependent PBE0, 6 runs (108 atoms): 237 to 652 s each on 16 vCPUs (AMD EPYC, Intel Xeon).", "melt and quench of the insulator on the channel with PET-MAD, 10 runs (279 atoms): 643 to 1,444 s each on 16 vCPUs (AMD EPYC, Intel Xeon).", "r²SCAN relaxation of the stack in the DFT code, 10 runs (375 atoms): 232 to 498 s each on 16 vCPUs (AMD EPYC, Intel Xeon)."]}